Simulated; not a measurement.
{"formula": "SrVO3", "space_group": "I4/mcm", "property": "electronic permittivity and Born charges", "method": {"name": "HSE06 perturbation theory, with the ions held, on the structure from r²SCAN+U (U = 1 eV on V), in its magnetic order and averaged over that order's domains", "program": "dft", "known_error": "In our tests of HSE06 on 15 magnetic insulators, beside four in which it gave no value or didn't finish, the electronic permittivity was typically 6% from the measured one, and no crystal's mean error was much over 10%, except in two compounds of Eu, whose values were 20 and 51% too high."}, "notes": ["The indices and the reflectance, at normal incidence, hold well below the gap and above the vibrations, and the polarisability is by Clausius and Mossotti's relation. A single permittivity is a mean over directions, and the single index and the reflectance follow from the mean electronic permittivity. The principal indices are listed lowest first, and the birefringence is their spread.", "Tensors have x along a and y in the plane of a and b, and a Born tensor is that of the atom at its site's listed position, with a row for each direction of the field. An element's sites are numbered in the structure's order.", "The structure's stability wasn't tested in HSE06.", "The remaining notes are on the crystal's structure and ground state.", "r²SCAN+U can choose the wrong magnetic order, or give one to a crystal that really has none.", "A U can give moments to a compound with one d electron that really has none, as it does the metal SrVO₃, and VO₂, whose ions really pair.", "With a U, an order of the d orbitals can distort a crystal far more than it really does."], "caution": "Some of these results are doubtful; see the notes after them.", "structure": {"cell": {"a": 5.403, "c": 7.871}, "sites": [["Sr", "4a", 0, 0, 0.25], ["V", "4d", 0, 0.5, 0], ["O", "4b", 0, 0.5, 0.25], ["O", "8h", 0.2416, 0.7416, 0]], "relaxed_in": "r²SCAN+U (U = 1 eV on V)", "starting_structure": "a calculated one from the Open Quantum Materials Database"}, "values": {"electronic_permittivity": 5.85, "refractive_index": 2.42, "principal_refractive_indices": [2.36, 2.448, 2.448], "birefringence": 0.087, "reflectance_below_the_gap": 0.172, "electronic_polarisability_Å3_per_formula_unit": 8.47, "electronic_permittivity_tensor": [[5.99, 0, 0], [0, 5.99, 0], [0, 0, 5.57]], "born_charges_e": [{"site": "Sr", "mean": 2.56, "tensor": [[2.58, 0, 0], [0, 2.58, 0], [0, 0, 2.51]]}, {"site": "V", "mean": 6.69, "tensor": [[6.97, 0.95, 0], [0.95, 6.97, 0], [0, 0, 6.12]]}, {"site": "O1", "mean": -2.92, "tensor": [[-1.83, 0, 0], [0, -1.83, 0], [0, 0, -5.12]]}, {"site": "O2", "mean": -3.16, "tensor": [[-3.86, -1.92, 0], [-1.92, -3.86, 0], [0, 0, -1.75]]}]}, "ground_state": {"method": "r²SCAN+U", "program": "dft", "energy_above_hull_meV_per_atom": 0, "magnetic_order": "antiferromagnetic"}, "notes_on_the_results": {"notes": ["Where the gap without exact exchange is narrow or closed, as it is here, HSE06's electronic permittivity can be far off.", "The remaining notes are on the crystal's structure and ground state.", "The crystal's relaxation began in space group C2/m with 10 atoms in the primitive cell, and ended within 0.03 Å of the higher symmetry of space group I4/mcm."]}, "run_times": {"this_property": ["HSE06 single point (20 atoms, 32 k-points, spin-polarised): 20 min on 16 vCPUs (Intel Xeon).", "HSE06 DFPT permittivity and Born charges with their ground state (20 atoms, 32 k-points, further k-points of its own for the field's response, spin-polarised): 43 min on 32 vCPUs (Intel Xeon).", "Together these used 28 vCPU-hours."]}}